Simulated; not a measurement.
{"formula": "LaZn2Ga2", "space_group": "I4/mmm", "property": "electric field gradients and quadrupole couplings", "method": {"name": "r²SCAN", "program": "dft", "known_error": "In our tests on 74 crystals, 83 quadrupole couplings of various elements lay typically 10% from the measured ones, and within 25% four times in five, though small ones can be far off."}, "notes": ["The gradients are for atoms at rest. Vzz is the tensor's principal value of largest size. A coupling is the size of eQVzz/h, for the isotope's tabulated quadrupole moment Q (Stone, IAEA, INDC(NDS)-0833, 2021)."], "caution": "Some of these results are doubtful; see the notes after them.", "values": {"sites": {"La": {"Vzz_1e21_V_per_m2": 6.0, "asymmetry": 0.0, "isotope": "139La", "quadrupole_coupling_size_MHz": 29.9, "highest_NQR_line_MHz": 6.41}, "Zn": {"Vzz_1e21_V_per_m2": -3.53, "asymmetry": 0.0, "isotope": "67Zn", "quadrupole_coupling_size_MHz": 10.4, "highest_NQR_line_MHz": 3.12}, "Ga": {"Vzz_1e21_V_per_m2": 1.89, "asymmetry": 0.0, "Vzz_axis": "along c (towards a neighbouring Ga)", "isotope": "69Ga", "quadrupole_coupling_size_MHz": 7.81, "highest_NQR_line_MHz": 3.91}}}, "structure": {"cell": {"a": 4.284, "c": 10.613}, "sites": [["La", "2a", 0, 0, 0], ["Zn", "4d", 0, 0.5, 0.25], ["Ga", "4e", 0, 0, 0.3818]], "relaxed_in": "r²SCAN", "starting_structure": "a calculated one from the Alexandria database"}, "ground_state": {"method": "r²SCAN", "program": "dft", "energy_above_hull_meV_per_atom": 0, "magnetic_order": "none"}, "notes_on_the_results": {"notes": ["By Löwdin's projections, Ga's p orbital along the axis of Vzz holds 0.90 electrons, and the two across it 1.00 each on average. These counts move charge from anions to cations, so they compare only between sites with like neighbours, and to about 0.03 electron. In our tests an imbalance of under 0.2 electron followed the gradient poorly.", "At La and Zn, a coarser mesh of k-points may change the gradient by up to a quarter, or by 0.04 × 10²¹ V/m² where it is small."]}, "run_times": {"this_property": ["r²SCAN single point with electric field gradients, 2 runs (5 atoms): 16 s (1,944 k-points) and 28 s (4,000 k-points) on 4 vCPUs (AMD EPYC).", "r²SCAN single point (5 atoms, 864 k-points): 15 s on 4 vCPUs (Intel Xeon).", "Together these used 3.9 vCPU-minutes."]}}